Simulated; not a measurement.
{"formula": "Mg2AuGe", "space_group": "Pmmn", "property": "plasma frequency and Fermi velocity", "method": {"name": "r²SCAN", "program": "The DFT code and BoltzTraP2 26.3.1", "known_error": "In our tests on 28 metals, its plasma frequencies missed the measured ones by 13% in the median and were mostly too high, most of all in the magnets Fe and FeSn, at 1.7 and 2.6 times the measured."}, "notes": ["BoltzTraP2 interpolated the bands from 1650 irreducible k-points. The sums over the Fermi surface are at 300 K, without spin–orbit coupling. The plasma frequency is Drude's, unscreened. All electrons are taken to have one mean free path λ, which isn't calculated. Correlations that make electrons heavier are left out."], "structure": {"origin_choice": 2, "cell": {"a": 4.691, "b": 6.426, "c": 4.776}, "sites": [["Mg", "4e", 0.25, 0.5006, 0.2128], ["Au", "2a", 0.25, 0.25, 0.7035], ["Ge", "2b", 0.25, 0.75, 0.7064]], "relaxed_in": "r²SCAN", "starting_structure": "a calculated one from the Alexandria database"}, "values": {"plasma_frequency_eV": 6.79, "rms_fermi_velocity_1e5_m_per_s": 11.9, "resistivity_times_mean_free_path_1e-16_ohm_m2": 13.5, "lowest_plasma_frequency_eV": 5.47, "highest_plasma_frequency_eV": 8.08, "resistivity_times_mean_free_path_along_best_axis_1e-16_ohm_m2": 10.5, "resistivity_times_mean_free_path_along_worst_axis_1e-16_ohm_m2": 19.0}, "ground_state": {"method": "r²SCAN", "program": "dft", "energy_above_hull_meV_per_atom": 117, "magnetic_order": "none"}, "notes_on_the_results": {"notes": ["The plasma frequency is 8.08 eV along b, 6.55 along a and 5.47 along c, with a root mean square of 6.79. On their own k-mesh, these sums have 0.23 states per eV and atom at the Fermi level.", "The resistivity times λ is 10.5 × 10⁻¹⁶ Ω m² along b, 13.6 along a and 19.0 along c, with a harmonic mean of 13.5."]}, "run_times": {"this_property": ["r²SCAN single point with band energies (8 atoms, 294 k-points, bands at 96 k-points): 31 s on 4 vCPUs (Intel Xeon).", "r²SCAN single point with band energies, 6 runs (8 atoms, 294 k-points): from 5 s to 14 s (both of those: bands at 320 k-points) on 16 vCPUs, summing to 56 s.", "BoltzTraP2, band interpolation and Boltzmann transport, 4 runs (8 atoms): from 8 s (4 bands, 244 irreducible k-points) to 27 s (6 bands, 1,650 irreducible k-points) on 4 vCPUs (AMD EPYC), summing to 53 s.", "Together these used 21 vCPU-minutes."]}}